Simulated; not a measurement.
{"formula": "Y3Mn2Ni7", "space_group": "R-3m", "property": "magnetocrystalline anisotropy and orbital moments", "method": {"name": "r²SCAN with spin–orbit coupling, in the projected form, by second variation, summed by tetrahedra", "program": "dft", "known_error": "On 20 ferromagnetic metals in our tests, given their measured structures and orders, it had the measured easy direction for 16 and the anisotropy constant within a factor of two for 10, but another order can reverse its sign. r²SCAN has no unique form for spins that can tilt. On 60 random magnets with small cells, in the DFT code but with smearing, older PAW data and coarser k-meshes, the spin–orbit part in its multicollinear form, which we trust less, differed from the projected form's by a median of 21%, and had the other sign for 6. In the projected form, second variation came within 10% of self-consistent runs for 56 of the 58 of those that had both."}, "notes": ["The anisotropy is for 0 K, and includes the dipolar energy. We haven't tested the orbital moments against measurements.", "An element's sites are numbered as they come in the structure.", "The remaining notes are on the crystal's structure and ground state.", "r²SCAN can give a metal moments that are too large, or that the real one lacks, and can choose the wrong order."], "structure": {"cell": {"a": 5.076, "c": 24.044}, "sites": [["Y", "3a", 0, 0, 0], ["Y", "6c", 0, 0, 0.1391], ["Mn", "6c", 0, 0, 0.3327], ["Ni", "3b", 0, 0, 0.5], ["Ni", "18h", 0.1657, 0.8343, 0.4159]], "relaxed_in": "r²SCAN", "starting_structure": "a calculated one from the Alexandria database"}, "values": {"anisotropy_constant_MJ_per_m3": -0.99, "anisotropy_energy_meV_per_magnetic_atom": -0.55, "easy_plane_at_right_angles_to": "c", "direction_is_clear_of_the_k_point_error": true, "orbital_moments_μB": {"spins along c": {"Y1": -0.006, "Y2": -0.007, "Mn": 0.005, "Ni2": 0.022}, "spins along a": {"Y1": -0.001, "Y2": -0.001, "Mn": 0.018, "Ni2": 0.022}}}, "ground_state": {"method": "r²SCAN", "program": "dft", "energy_above_hull_meV_per_atom": 0, "magnetic_order": "antiferromagnetic"}, "notes_on_the_results": {"notes": ["In the calculated order, spins are parallel out to 7.75 Å, and opposed in all of the Mn–Mn pairs at 8.04 Å and in all at 8.51 Å. The real crystal's pattern can be another.", "Spin–orbit coupling is added to the collinear state by second variation. In r²SCAN the spin moments within atomic spheres are Y1 ±0.11, Y2 ±0.08, Mn ±3.49, Ni2 ±0.37 μB. The magnetic atoms are taken to be those of Mn.", "The spins lie in the plane at right angles to c. Along c they cost 0.55 meV per magnetic atom more, so K = −0.99 MJ/m³, to within about 0.01 from the k-points and how they are summed.", "In meV per magnetic atom, the energy along a less that along c is made of −0.43 from spin–orbit coupling in second variation with smearing, −0.01 from removing the smearing and −0.12 from the dipolar fields between the atoms (without a sample's shape). Half the change in each element's spin–orbit energy is Y +0.04, Mn −0.28, Ni −0.19. That splits what two elements cause together equally between them, and would add up to the first part if second order were exact.", "Orbital moments are means over a site's atoms, projected on orthogonalised (Löwdin) atomic orbitals, in second variation, and positive where parallel to the atom's spin.", "The dipolar part is summed over the spin density of the run without spin–orbit coupling. It leaves out each atom's field on itself, taking an atom to be all the points that lie nearest to it.", "In its projected form, r²SCAN sees the spin density only along the direction that is being tested, so a tilt of the spins away from that direction has no exchange field.", "The finest k-mesh has 968 points. The directions' energies are summed on it by tetrahedra, which have no smearing but converge more slowly with the k-mesh. The density, the spin and orbital moments and the elements' shares have a Gaussian smearing of 0.1 eV. The PAW data and the cutoff, of 528 eV, are the defaults of the DFT code."]}, "run_times": {"this_property": ["r²SCAN single point (24 atoms, 121 k-points, spin-polarised): 49 s on 8 vCPUs (Intel Xeon).", "NumPy and SciPy, dipolar sum over the spin density: 18 s on 8 vCPUs (Intel Xeon).", "r²SCAN single point with force-theorem magnetic anisotropy, continued from the converged state, 2 runs (24 atoms, 121 k-points, spin-polarised): 1.9 min and 6.7 min (968-point k-mesh for the non-self-consistent bands) on 8 vCPUs (Intel Xeon).", "Together these used 78 vCPU-minutes."]}}